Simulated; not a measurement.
{"reaction": "HfCp(NMe2)3 + HF → HfF(NMe2)3 + CpH", "what": "Exchange of Cp in (cyclopentadienyl)tris(dimethylamido)hafnium with HF, in the gas", "ligands": {"Cp": "cyclopentadienyl", "NMe2": "dimethylamido"}, "about": "Each species is calculated as one uncharged molecule in vacuum, in its lowest form found, whatever its form in a real solid, liquid or vapour. Molecules are chosen to fill series, and some have never been made.", "series": ["Exchange of Cp in MCp(NMe2)3 with HF, in the gas", "Exchange of Cp in HfCp(NMe2)3 with a co-reactant, in the gas"], "method": {"program": "The DFT code, in Gaussian basis sets, with all electrons and scalar relativity (X2C).", "structures": "Shapes, conformers and spins were searched with the learned potential OrbMol-v2. The lowest few of each spin were then relaxed in PBE0-D3(BJ), which also gave the harmonic vibrations. That used x2c-TZVPPall on C and H, and the energies' basis on other atoms.", "energies": "Single points on those structures, each with a search for lower electronic states, in x2c-TZVPPall (quadruple zeta from K on) with added diffuse functions, and with no counterpoise correction. Open shells are unrestricted, and so is a singlet where that lowers it. Each species has the spin that is lowest in ωB97M-V, which is the main method. ωB97M(2) is a double hybrid.", "CCSD(T)": "On restricted Hartree–Fock orbitals, in x2c-TZVPPall, plus MP2's change on going to x2c-QZVPPall with added diffuse functions. Hf to Hg instead have cc-pwCVTZ-PP and cc-pwCVQZ-PP, with core potentials. The valence is correlated, with any shells just under it, and the rest is frozen. It isn't extrapolated to a complete basis.", "thermal_terms": "An ideal gas at 1 bar, of rigid rotors with PBE0-D3(BJ)'s unscaled harmonic vibrations. The entropy of modes under about 100 cm⁻¹ is damped by Grimme's formula. Only one conformer counts, so entropies and free energies of floppy molecules are rough. All the methods share these terms, and the spin–orbit shift.", "charges_and_bond_orders": "Intrinsic charges and spin populations come from the DFT code's own form of intrinsic atomic orbitals, and bond orders are Wiberg–Mayer indices in similar orbitals.", "spin_orbit_coupling": "Its shift is that of self-consistent two-component PBE0, in a triple-zeta basis with spin–orbit core potentials on heavy atoms. A light degenerate radical has its first-order lowering instead, and a free F, Cl or Br atom has its hydride's shift plus that lowering (an atom's from the DFT code's built-in PBE atom)."}, "check_against_measurements": "This reaction counts as unchecked, as the check had too few cases like it. On 30 measured exchange enthalpies (nearly all the mean, per ligand, of replacing all of a centre's halides, methyls or hydrides with HF or water), ωB97M-V is off by a mean of 5 kJ/mol (11%), and passes the marks that were set beforehand.", "check_of_the_search": "Of 139 random reactions that were searched again, with 2.5 times the effort and other random starts, 0 of 263 species and 2 of 32 saddles came out over 4 kJ/mol lower. The largest fall in a barrier was 41 kJ/mol (13%). The reaction enthalpies moved by a mean of 0.1 kJ/mol (0.04%). That leaves out 1 whose repeat hadn't ended.", "products_less_reactants": {"enthalpy_at_298_K_kJ_per_mol": {"ωB97M-V": -34.7, "PBE0-D3(BJ)": -36.7, "r²SCAN-D4": -48.4, "ωB97M(2)": -24.2, "CCSD(T)": -38.1}, "agreement": "The 5 values agree on its sign. They span 24 kJ/mol, or 70% of ωB97M-V's.", "its_parts_kJ_per_mol": {"ωB97M-V electronic energy": -34.0, "spin–orbit shift": -0.1, "PBE0-D3(BJ) zero-point energy": 1.8, "heating to 298 K": -2.4}, "PBE0-D3(BJ)_entropy_at_298_K_J_per_mol_K": 46, "ωB97M-V_Gibbs_energy_at_1_bar_kJ_per_mol": {"298 K": -49, "500 K": -57, "700 K": -65}, "D3(BJ)_dispersion's_part_of_PBE0's_value_kJ_per_mol": 23.7}, "barrier": {"path": "One step, in the reactant's spin, in which one molecule of the co-reactant binds to the centre, and passes a hydrogen to the leaving ligand's donor atom. No other mechanism was searched, and one may be faster. Any complex of the two reactants isn't calculated here. Where a Lewis acid meets a base such as NH3 or H2O, the barrier from their complex can be higher by 100 kJ/mol or more.", "search": "It's the lowest found in 40 tries with the learned potential OrbMol-v2, refined in PBE0-D3(BJ). Only the potential's own saddle, which lies close by, was followed downhill to both sides.", "check_against_measurements": "This kind of step is unchecked, as the check had no such case. A check on 9 measured activation energies (of β-hydride elimination from alkyls of B, Al and Ga, and of the decay of SiH4, Si2H6 and GeH4) missed its marks, as only 5 gave a saddle in PBE0. With ωB97M-V added for such saddles, 9 of the same cases give one, and ωB97M-V is off by a mean of 10 kJ/mol (6.3%), and most on Si2H6, whose saddle lies under its products. Its changes between like molecules are 83% off, and too few are clear for a verdict.", "from_the_separate_reactants_to_the_saddle_without_tunnelling": {"enthalpy_at_298_K_kJ_per_mol": {"ωB97M-V": 34.1, "PBE0-D3(BJ)": 27.4, "r²SCAN-D4": 10.2, "ωB97M(2)": 42.5, "CCSD(T)": 39.9}, "agreement": "The 5 values agree on its sign. They span 32 kJ/mol, or 95% of ωB97M-V's.", "its_parts_kJ_per_mol": {"ωB97M-V electronic energy": 44.4, "spin–orbit shift": 0.2, "PBE0-D3(BJ) zero-point energy": -5.9, "heating to 298 K": -4.6}, "PBE0-D3(BJ)_entropy_at_298_K_J_per_mol_K": -150, "ωB97M-V_Gibbs_energy_at_1_bar_kJ_per_mol": {"298 K": 79, "500 K": 110, "700 K": 141}, "D3(BJ)_dispersion's_part_of_PBE0's_value_kJ_per_mol": -6.5}, "saddle_in_PBE0-D3(BJ)": {"imaginary_wavenumber_cm⁻¹": 709, "breaking": [{"bond": "F–H", "length_Å": 1.155, "order": 0.38}, {"bond": "Hf–C", "length_Å": 3.602, "order": 0.03}], "forming": [{"bond": "C–H", "length_Å": 1.41, "order": 0.34}, {"bond": "Hf–F", "length_Å": 2.17, "order": 0.34}], "moving_hydrogen's_intrinsic_charge_e": 0.38, "centre's_intrinsic_charge_e": 1.45, "atoms_Å": "Hf 0.000 0.000 0.000; C 2.125 2.696 -1.090; C 2.798 1.438 -1.007; C 2.023 0.483 -1.646; C 0.874 1.145 -2.205; C 0.965 2.495 -1.900; H 2.564 3.657 -0.855; H 3.721 1.255 -0.475; H 2.275 -0.560 -1.778; H 0.125 0.685 -2.834; H 0.247 3.256 -2.169; C 0.022 -2.157 2.200; N 0.705 -1.052 1.578; C 1.927 -0.719 2.269; H 0.655 -3.056 2.232; H -0.268 -1.926 3.235; H -0.884 -2.413 1.648; H 2.434 0.121 1.789; H 1.740 -0.434 3.314; H 2.626 -1.568 2.280; C -1.294 -1.645 -2.271; N -0.349 -1.640 -1.182; C 0.461 -2.832 -1.209; H -1.935 -0.762 -2.236; H -0.794 -1.663 -3.253; H -1.946 -2.531 -2.233; H 1.049 -2.910 -2.138; H 1.155 -2.847 -0.368; H -0.159 -3.740 -1.154; C -2.417 1.872 0.255; N -1.951 0.506 0.212; C -3.033 -0.424 0.420; H -2.880 2.113 1.222; H -1.597 2.576 0.103; H -3.171 2.061 -0.523; H -2.680 -1.453 0.334; H -3.831 -0.283 -0.324; H -3.490 -0.302 1.412; F 0.697 1.871 0.851; H 1.373 2.368 0.057"}}, "rates": {"method": "Transition-state theory for this one path, with no tunnelling or recrossing, for a free precursor molecule in 100 Pa of the co-reactant. It's capped where the step or its reverse would outrun the collisions of hard spheres 5 Å across. Where the two bind by over about 90 kJ/mol, most of the precursor can be held as their complex, and reacts more slowly than this. It's the forward rate alone, in the high-pressure limit, so a small molecule at a reactor's pressure can be far slower, and a surface far faster. The rates aren't checked against measurements, and an error of 10 kJ/mol changes one 8-fold at 300 °C. The methods share their entropies, whose error can be tenfold too, and isn't in the spread.", "200 °C": {"log10_of_the_rate_per_s": {"ωB97M-V": -1.7, "PBE0-D3(BJ)": -1.0, "r²SCAN-D4": 0.9, "ωB97M(2)": -2.6, "CCSD(T)": -2.3}, "spread_across_methods_in_powers_of_ten": 3.6, "in_ωB97M-V": {"set_by": "the saddle", "ΔH_kJ_per_mol": 34, "log10_of_the_prefactor_of_exp(−ΔH/RT)_per_s": 2.0}}, "300 °C": {"log10_of_the_rate_per_s": {"ωB97M-V": -1.0, "PBE0-D3(BJ)": -0.4, "r²SCAN-D4": 1.2, "ωB97M(2)": -1.8, "CCSD(T)": -1.5}, "spread_across_methods_in_powers_of_ten": 2.9, "in_ωB97M-V": {"set_by": "the saddle", "ΔH_kJ_per_mol": 34, "log10_of_the_prefactor_of_exp(−ΔH/RT)_per_s": 2.1}}, "400 °C": {"log10_of_the_rate_per_s": {"ωB97M-V": -0.5, "PBE0-D3(BJ)": 0.0, "r²SCAN-D4": 1.4, "ωB97M(2)": -1.2, "CCSD(T)": -0.9}, "spread_across_methods_in_powers_of_ten": 2.5, "in_ωB97M-V": {"set_by": "the saddle", "ΔH_kJ_per_mol": 34, "log10_of_the_prefactor_of_exp(−ΔH/RT)_per_s": 2.2}}}, "species": [{"species": "HfCp(NMe2)3", "name": "(cyclopentadienyl)tris(dimethylamido)hafnium", "formula": "C11H23HfN3", "spin": "singlet", "starts_relaxed": {"by the learned potential": 44, "by DFT, until clearly higher": 1}, "in_PBE0-D3(BJ)": {"bonds_to_the_centre": [{"ligand": "Cp", "count": 1, "binds": "by 5 of its 5 possible donor atoms", "distances_Å": {"Hf–C": [2.515, 2.531, 2.541, 2.555, 2.555]}, "sum_of_those_bonds'_orders": 1.02, "ligand's_intrinsic_charge_e": -0.39}, {"ligand": "NMe2", "count": 3, "distances_Å": {"Hf–N": 2.044}, "bond_order": 0.98, "relaxed_force_constant_N_per_m": 293, "ligand's_intrinsic_charge_e": -0.31}], "angles_degrees": {"Cp–Hf–N": [112, 116, 118], "N–Hf–N": [102, 103, 105]}, "centre's_charge_e": {"intrinsic": 1.34, "Bader": 2.39}, "dipole_moment_D": 0.19, "highest_filled_level_eV": -5.57, "orbital_gap_eV": 5.29, "zero_point_energy_kJ_per_mol": 862.3, "entropy_at_298_K_J_per_mol_K": 610, "strongest_harmonic_infrared_bands_[cm⁻¹,km/mol]": [[992, 345], [1286, 141], [2955, 401], [2964, 403], [2994, 210]], "atoms_Å": "Hf 0.000 0.000 0.000; C 1.591 1.993 -0.160; C 2.215 0.937 -0.863; C 1.432 0.645 -1.997; C 0.316 1.507 -1.988; C 0.419 2.345 -0.854; H 1.942 2.438 0.759; H 3.131 0.439 -0.586; H 1.637 -0.121 -2.729; H -0.480 1.530 -2.718; H -0.286 3.110 -0.569; C -0.023 -1.059 2.782; N 0.843 -0.414 1.815; C 2.146 -0.202 2.388; H 0.371 -2.041 3.083; H -0.124 -0.457 3.697; H -1.024 -1.212 2.374; H 2.816 0.292 1.687; H 2.092 0.417 3.296; H 2.616 -1.153 2.682; C -0.749 -1.980 -2.220; N -0.263 -1.824 -0.874; C 0.081 -3.098 -0.294; H -1.024 -1.017 -2.659; H 0.000 -2.445 -2.880; H -1.646 -2.616 -2.254; H 0.857 -3.615 -0.878; H 0.458 -2.973 0.722; H -0.790 -3.770 -0.252; C -2.194 1.663 1.295; N -1.924 0.501 0.488; C -3.140 -0.133 0.053; H -2.802 1.408 2.176; H -1.268 2.110 1.667; H -2.741 2.442 0.741; H -2.921 -1.028 -0.531; H -3.758 0.536 -0.567; H -3.764 -0.437 0.908"}}, {"species": "HF", "name": "hydrogen fluoride", "formula": "HF", "smiles": "F", "spin": "singlet"}, {"species": "HfF(NMe2)3", "name": "tris(dimethylamido)fluorohafnium", "formula": "C6H18FHfN3", "spin": "singlet", "starts_relaxed": {"by the learned potential": 32, "by DFT, until clearly higher": 1}, "in_PBE0-D3(BJ)": {"bonds_to_the_centre": [{"ligand": "F", "count": 1, "distances_Å": {"Hf–F": 1.934}, "bond_order": 0.74, "relaxed_force_constant_N_per_m": 345, "ligand's_intrinsic_charge_e": -0.55}, {"ligand": "NMe2", "count": 3, "distances_Å": {"Hf–N": 2.02}, "bond_order": 0.99, "relaxed_force_constant_N_per_m": 316, "ligand's_intrinsic_charge_e": -0.32}], "angles_degrees": {"F–Hf–N": [111], "N–Hf–N": [108]}, "centre's_charge_e": {"intrinsic": 1.49, "Bader": 2.51}, "dipole_moment_D": 1.97, "highest_filled_level_eV": -6.16, "orbital_gap_eV": 5.82, "zero_point_energy_kJ_per_mol": 645.1, "entropy_at_298_K_J_per_mol_K": 557, "strongest_harmonic_infrared_bands_[cm⁻¹,km/mol]": [[988, 374], [1213, 132], [1295, 156], [2972, 628], [3008, 250]], "atoms_Å": "Hf 0.000 0.000 0.000; F -1.298 0.844 -1.160; C 0.442 -3.124 0.082; N -0.398 -1.966 0.236; C -1.764 -2.312 0.557; H 0.486 -3.718 1.006; H 1.461 -2.826 -0.171; H 0.076 -3.790 -0.713; H -2.223 -2.939 -0.219; H -1.834 -2.856 1.510; H -2.387 -1.414 0.654; C 0.069 2.287 1.877; N 0.005 0.844 1.835; C -0.094 0.257 3.146; H -0.817 2.725 2.357; H 0.954 2.640 2.426; H 0.128 2.709 0.867; H -0.151 -0.830 3.074; H -0.985 0.610 3.684; H 0.778 0.507 3.767; C 3.092 0.629 -0.150; N 1.870 0.157 -0.747; C 2.037 -0.207 -2.136; H 3.877 -0.142 -0.172; H 3.490 1.509 -0.676; H 2.926 0.905 0.892; H 2.386 0.639 -2.745; H 2.761 -1.025 -2.259; H 1.091 -0.548 -2.572"}}, {"species": "CpH", "name": "cyclopentadiene", "formula": "C5H6", "smiles": "C1=CCC=C1", "spin": "singlet"}], "run_times": ["search over shapes, conformers and spins, with the learned potential OrbMol-v2, 4 runs (2 to 38 atoms): 10 to 651 s each on 4 vCPUs (AMD EPYC, Intel Xeon).", "PBE0-D3(BJ) relaxations and vibrations, in the DFT code, 2 runs (29 to 38 atoms): 212 to 470 s each on 16 vCPUs (AMD EPYC).", "single points in four functionals, with PBE0's charges and bond orders, in the DFT code, 3 runs (29 to 40 atoms): 120 to 240 s each on 16 vCPUs (AMD EPYC).", "PBE0-D3(BJ) relaxations and vibrations, in the DFT code, 2 runs (2 to 11 atoms): 4 to 23 s each on 4 vCPUs (AMD EPYC).", "single points in four functionals, with PBE0's charges and bond orders, in the DFT code, 2 runs (2 to 11 atoms): 9 to 40 s each on 4 vCPUs (AMD EPYC).", "PBE0 single points without and with spin–orbit coupling, in the DFT code, 2 runs (38 to 40 atoms): 16 to 21 s each on 16 vCPUs (AMD EPYC).", "CCSD(T) in a triple-zeta basis, and MP2 in a quadruple-zeta one, in the DFT code, 3 runs (29 to 40 atoms): 61 to 189 s each on one H200.", "PBE0 single points without and with spin–orbit coupling, in the DFT code, 2 runs (2 to 11 atoms): 3 to 6 s each on 4 vCPUs (AMD EPYC).", "CCSD(T) in a triple-zeta basis, and MP2 in a quadruple-zeta one, in the DFT code (2 atoms): 3 s on 4 vCPUs (AMD EPYC).", "PBE0 single points without and with spin–orbit coupling, in the DFT code (29 atoms): 22 s on 8 vCPUs (AMD EPYC).", "CCSD(T) in a triple-zeta basis, and MP2 in a quadruple-zeta one, in the DFT code (11 atoms): 24 s on 8 vCPUs (AMD EPYC).", "search for the saddle point, with the learned potential OrbMol-v2 (40 atoms): 1,225 s on 4 vCPUs (Intel Xeon).", "PBE0-D3(BJ) saddle search and vibrations, in the DFT code (40 atoms): 463 s on 16 vCPUs (AMD EPYC)."]}